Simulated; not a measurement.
{"formula": "Ca2V2O7", "space_group": "P-1", "property": "core-level shift in X-ray photoemission", "of": {"line": "Ca 2p", "reference": "calcium, in space group 225"}, "method": {"name": "r²SCAN without spin–orbit coupling, with a core electron taken out of one atom in a supercell of 88 atoms, and the valence electrons relaxed (ΔSCF). Our own script subtracts the reference crystal's result", "program": "VASP 6.6.1, with our DFT code and pydefect 0.10.1 for a charged supercell's images", "known_error": "In our tests on 16 lines of oxides with a gap, 11 shifts were 0.4 to 1.5 eV above the measured ones, by 1.1 on average, and the others, which were Ti's and those of the narrow-gap Bi₂O₂Se, were up to 0.8 below them."}, "notes": ["The hole leaves the supercell charged. The screening part includes a correction of +0.52 eV for its periodic images, with the electrons' permittivity of 3.4 to 4.2 that our DFT code gives in r²SCAN.", "Counted from the valence band's top, as the known error's measurements of such crystals are too, a shift tells as much of that top as of the atom's charge. Counted from the Fermi level, as most spectra are, the line would lie higher by up to that top's real distance from the conduction band. The top is r²SCAN's, whose error differs between kinds of state, so a small shift between two crystals with unlike tops may be the functional's.", "The sites of Ca are numbered as the structure lists them, and a value without a site is the mean over its atoms.", "A positive shift is a higher binding energy than the reference's. The initial-state part is from the level's depth in the ground state, and the screening part is positive where the hole is screened less well than in the reference. Satellites, vibrations and surfaces are left out.", "The level's depth is from the crystal's own cell, and the screening part from two runs of the supercell with the same settings, with the hole and without. There the hole's atom is a species of its own, and the others may have softer PAW files.", "The reference was calculated at its measured structure.", "The remaining notes are on the crystal's structure and ground state.", "In our tests on thirteen oxides of pentavalent V, the gap in r²SCAN was from 13% narrower than the measured one to 30% wider, and more often wider."], "values": {"binding_energy_from_the_valence_band_top_eV": 343.94, "binding_energy_shift_eV": -2.26, "initial_state_part_eV": -5.0, "screening_part_eV": 2.74, "binding_energy_from_the_valence_band_top_by_site_eV": {"Ca1": 344.12, "Ca2": 343.76}, "binding_energy_shift_by_site_eV": {"Ca1": -2.08, "Ca2": -2.44}, "initial_state_part_by_site_eV": {"Ca1": -4.81, "Ca2": -5.19}, "screening_part_by_site_eV": {"Ca1": 2.73, "Ca2": 2.75}, "counted_from": "the valence band's top", "reference_counted_from": "the Fermi level"}, "structure": {"cell": {"a": 6.662, "b": 6.943, "c": 7.023, "alpha": 85.81, "beta": 63.82, "gamma": 82.68}, "sites": [["Ca", "2i", 0.2361, 0.4482, 0.2375], ["Ca", "2i", 0.244, 0.841, 0.8292], ["V", "2i", 0.2246, 0.9493, 0.3447], ["V", "2i", 0.3021, 0.3334, 0.7338], ["O", "2i", 0.0384, 0.9044, 0.6299], ["O", "2i", 0.1403, 0.1807, 0.9213], ["O", "2i", 0.1555, 0.4464, 0.6037], ["O", "2i", 0.2546, 0.7862, 0.1711], ["O", "2i", 0.3643, 0.5061, 0.8604], ["O", "2i", 0.3885, 0.1295, 0.238], ["O", "2i", 0.4524, 0.8, 0.4364]], "relaxed_in": "r²SCAN", "starting_structure": "a calculated one from the Materials Project"}, "ground_state": {"method": "r²SCAN", "program": "our DFT code", "energy_above_hull_meV_per_atom": 0, "magnetic_order": "none"}, "run_times": {"this_property": ["Our DFT code, r²SCAN DFPT permittivity and Born charges with their ground state (22 atoms, 36 k-points, further k-points of its own for the field's response): 14 s on 16 vCPUs (AMD EPYC).", "pydefect, image-charge correction: 1 s on 4 vCPUs (Intel Xeon).", "Its runs, timed or not, include those on its reference."]}}